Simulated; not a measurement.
{"formula": "Zn(NH3)CO3", "space_group": "Pna2_1", "property": "point defect", "of": {"defect": "S on N's site"}, "method": {"name": "r²SCAN+rVV10 supercell at one k-point, searched from several starting structures in PBEsol, relaxed in VASP, given its energies by single points in our DFT code, corrected for its size, and set against HSE06's band edges", "program": "VASP 6.6.1 for the supercells' structures, with our DFT code for their energies, our DFT code for the band edges and the permittivity, and pydefect 0.10.1 for the correction", "known_error": "Twenty donors' levels were 0.15 eV from measured ones on average, but the seven deeper than 0.1 eV were 0.4 off and the worst 1.4; formation energies were 0.5 eV off for Schottky and Frenkel pairs, nearly all in halides, and a like calculation of neutral oxygen vacancies was 0.8 eV off. All those tests but the oxygen vacancies' had VASP's energies for the supercells, and not our DFT code's. The cells weren't relaxed again in our DFT code, which would usually change the energies only slightly."}, "notes": ["Charges from +1 to −1 were calculated, in a supercell of 72 atoms whose images lie 9.2 Å apart. There, at one mean-value k-point, away from Γ, VASP relaxed twelve defect structures with PBEsol, and then, with r²SCAN+rVV10, the best at each charge that the defect held. A relaxation stops, often at its first step in the second functional, once it is predicted to gain under 4 meV more in the first or 8 meV in the second, and that gain is counted. One that runs out of steps may have up to 50 meV left. The size correction (after Kumagai and Oba) uses a static permittivity of 4.5 to 5.2 by axis.", "The remaining notes are on the crystal's structure and ground state.", "The gap in r²SCAN+rVV10 is typically 20 to 30% too narrow, by our tests."], "caution": "Some of these results are doubtful; see the notes after them.", "structure": {"cell": {"a": 9.197, "b": 7.544, "c": 5.256}, "sites": [["Zn", "4a", 0.1426, 0.1825, 0], ["C", "4a", 0.122, 0.8616, 0.2578], ["O", "4a", 0.0148, 0.1065, 0.7241], ["O", "4a", 0.1606, 0.7188, 0.3731], ["O", "4a", 0.218, 0.9687, 0.1745], ["N", "4a", 0.0607, 0.3455, 0.2605], ["H", "4a", 0.0446, 0.6304, 0.7112], ["H", "4a", 0.0612, 0.2818, 0.4321], ["H", "4a", 0.11, 0.4654, 0.2861]], "relaxed_in": "r²SCAN+rVV10", "starting_structure": "a calculated one from the Materials Project"}, "values": {"host_band_gap_eV": 5.8, "stable_charges": [1, -1], "transition_levels": [{"charges": "+1/-1", "above_valence_band_eV": 3.06, "below_conduction_band_eV": 2.75}], "formation_energy_with_fermi_level_at_valence_band_top_eV": {"+1": -0.18, "-1": 5.93}, "formation_energy_with_fermi_level_in_mid_gap_eV": 2.72, "growth_for_these_energies": {"chemical_potentials_from_elements_at_0_K_eV": {"S": -1.01, "N": -0.34}, "in_equilibrium_with": ["elemental C", "solid ZnO from the Materials Project", "solid ZnCO₃ from the Materials Project", "solid NH₄CH₂O₂N from the Materials Project", "solid ZnS from the Materials Project", "solid (NH₄)₂CO₃·H₂O from OQMD"]}}, "ground_state": {"method": "r²SCAN+rVV10", "program": "our DFT code", "energy_above_hull_meV_per_atom": 3, "magnetic_order": "none"}, "notes_on_the_results": {"notes": ["Aligned by the mean electrostatic potential, HSE06's valence-band top lies 0.92 eV below r²SCAN+rVV10's, and its conduction-band bottom 0.55 eV above r²SCAN+rVV10's, whose gap is 4.33 eV with the supercell's settings. Unless it is said below, a deep level stays put while those edges move, so its depth changes by that edge's shift.", "The formation energies and levels are from single points in our DFT code with r²SCAN+rVV10, at the same k-point, on the structures that VASP relaxed: the perfect cell's and the defect's at charges of +1, 0 and −1. The elements' energies are our DFT code's too, as the chemical potentials are. The structures, the spins and the orbitals that decide which states count are VASP's. So are r²SCAN's own gap and band edges above.", "The level (+1/−1) takes more than one electron at once (negative U), and there the charge 0 lies 1.16 eV higher.", "At a charge of +1, it has 1 H at 1.35 Å, where N had 3 H at 1.02 Å (of which 2 H are now 1.88 to 1.96 Å away), and lies 0.3 Å off the site, and 2 H atoms have moved 0.9 to 1.2 Å away from the defect's site. At a charge of −1, it has 1 H at 1.34 Å, where N had 3 H at 1.02 Å (of which 2 H are now 2.59 to 3.32 Å away), and lies 0.8 Å off the site, and one H atom has moved 2.7 Å away from the defect's site.", "By these energies the crystal can't form from H₂, N₂ and O₂ at 1000 K and 1 bar (−0.71 eV for H, −1.03 eV for N and −1.10 eV for O), so, of the growths that its competing phases allow, the one that needs the least of those gases is taken, whether or not it is the best. These energies put the crystal 3 meV per atom above its competing phases of other formulas, which is within the functional's error, so it is taken as level with them, which narrows the chemical potentials' range or fixes them.", "At a charge of +1 and −1 at least one starting structure didn't settle, or rearranged the whole cell, and is left out.", "With the Fermi level at the valence-band top, the formation energy is 4.03 eV at a charge of 0. By these runs that charge is never stable.", "With the Fermi level less than 0.18 eV above the valence-band top its energy is below zero, so it would form until it had pushed the Fermi level back. The supercell's shape and volume were held, and the strain around this S reaches its images, so the formation energies may be too high or too low.", "Only the nearest neighbours are listed, so longer bonds may be left out. HSE06 often makes so wide a gap too narrow, by a few tenths of an eV or, in the widest, by over 2 eV, so levels may lie further from one edge or both than is given, and one just inside the true gap may be missed. The edges' error also passes into the formation energies of charged states, and of those with a shallow or localised carrier."]}, "run_times": {"this_property": ["Our DFT code, r²SCAN single point (36 atoms, 45 k-points): 16 s on 4 vCPUs (AMD EPYC).", "Our DFT code, r²SCAN single point (36 atoms, 120 k-points): 16 s on 16 vCPUs (AMD EPYC).", "Our DFT code, r²SCAN single point with band energies (36 atoms, 45 k-points, bands at 54 k-points): 19 s on 16 vCPUs (AMD EPYC).", "Our DFT code, r²SCAN single point with band energies (36 atoms, 45 k-points, bands at 4 k-points): 25 s on 4 vCPUs (AMD EPYC).", "Our DFT code, HSE06 single point (36 atoms, 18 k-points): 58 s on 16 vCPUs (AMD EPYC).", "Our DFT code, r²SCAN single point with band energies (36 atoms, 64 k-points, bands at 4 k-points): 11 s on 16 vCPUs (AMD EPYC).", "Our DFT code, r²SCAN DFPT Γ-point phonons, permittivity and Born charges with their ground state (36 atoms, 45 k-points, further k-points of its own for the field's response): 84 s on 16 vCPUs (AMD EPYC).", "pydefect, finite-size charge corrections, 14 runs: 2 to 4 s each on 4 vCPUs, summing to 34 s.", "Our DFT code, r²SCAN+rVV10 single point, 4 runs (72 atoms, 1 k-point): from 12 s (charged cell) to 26 s (spin-polarised) on 4 vCPUs (Intel Xeon), summing to 68 s.", "Our DFT code, r²SCAN+rVV10 single point with band energies (36 atoms, 64 k-points, bands at 4 k-points): 38 s on 4 vCPUs (Intel Xeon).", "Its runs, timed or not, include those on the perfect crystal, and any on an element, but not those behind its hull of competing phases."]}}